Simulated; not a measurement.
{"formula": "KEu(SO4)F", "space_group": "P-1", "property": "orbital make-up of the electronic states", "method": {"name": "r²SCAN, with Löwdin's projections of the states", "program": "our DFT code", "known_error": "In our tests on 61 crystals, our DFT code and VASP agreed within 0.05 eV on a centre and 1 point on a share nine times in ten, but another choice of orbitals often changes a share by 10 to 60% of itself, and typically moves a centre by 0.1 eV, or by 0.3 for an early metal's d and 0.7 for a metal's p."}, "notes": ["Our DFT code projects the states on free atoms' orbitals, made orthogonal by Löwdin's method, and our own script averages over energy, so counts and shares are approximate.", "A shell's centre is the mean energy of the middle 80% of its filled states, over all its element's atoms, and its marks are the means around their 10% and 90% points. Its count includes its share of the bonds, so a formally empty shell has one too.", "Energies are from the valence-band top, and states are counted down to −12 eV, or −17 for K 3p. A shell may have gaps between its marks, so its centre is a mean and needn't be a level. Weight in a distant band can pull a mark far out, and the centre too.", "The shares of the highest filled and the lowest empty state are means over any states that are degenerate with them. Those within 0.3 eV can differ, since a flatter band nearby can outweigh that state.", "The d shell of Eu is wide enough to take in part of the neighbours' states, so its weight in the filled states can be too high.", "These states are calculated without spin–orbit coupling, which would split Eu 4f.", "The remaining notes are on the crystal's structure and ground state.", "r²SCAN can make the volume of a compound of divalent Eu 5% too small.", "r²SCAN puts europium's filled 4f states too high, so the real gap may be much wider than r²SCAN's.", "r²SCAN can choose the wrong magnetic order, or give one to a crystal that really has none."], "caution": "Some of these results are doubtful; see the notes after them.", "structure": {"cell": {"a": 5.265, "b": 7.218, "c": 7.518, "alpha": 111.96, "beta": 91.46, "gamma": 111.07}, "sites": [["K", "2i", 0.198, 0.3577, 0.1222], ["Eu", "2i", 0.4408, 0.9353, 0.7192], ["S", "2i", 0.1399, 0.3154, 0.63], ["O", "2i", 0.1604, 0.2273, 0.4217], ["O", "2i", 0.1589, 0.7679, 0.3529], ["O", "2i", 0.2498, 0.5567, 0.7147], ["O", "2i", 0.3003, 0.2508, 0.7428], ["F", "2i", 0.2486, 0.9857, 0.0062]], "relaxed_in": "r²SCAN", "starting_structure": "a calculated one from the Open Quantum Materials Database"}, "values": {"filled_shells": {"K 3p": {"electrons_per_atom": 6.0, "centre_eV": -15.69, "lower_mark_eV": -15.8, "upper_mark_eV": -15.6}, "Eu 5d": {"electrons_per_atom": 0.7, "centre_eV": -7.62, "lower_mark_eV": -10.9, "upper_mark_eV": -4.8}, "Eu 4f": {"electrons_per_atom": 7.0, "centre_eV": -0.11, "lower_mark_eV": -0.2, "upper_mark_eV": 0.0}, "S 3p": {"electrons_per_atom": 1.2, "centre_eV": -10.86, "lower_mark_eV": -11.1, "upper_mark_eV": -9.5}, "O 2p": {"electrons_per_atom": 4.7, "centre_eV": -7.35, "lower_mark_eV": -10.9, "upper_mark_eV": -5.3}, "F 2p": {"electrons_per_atom": 5.6, "centre_eV": -6.76, "lower_mark_eV": -7.4, "upper_mark_eV": -6.0}}, "shares_within_0.3_eV_of_the_valence_band_top_percent": {"Eu 4f": 99}, "shares_within_0.3_eV_of_the_conduction_band_bottom_percent": {"Eu 5d": 8, "O 2p": 2, "Eu 4f": 1, "the rest": 88}, "shares_of_the_highest_filled_state_percent": {"Eu 4f": 98, "F 2p": 1, "Eu 5d": 1, "O 2p": 1}, "shares_of_the_lowest_empty_state_percent": {"Eu 5d": 7, "Eu 4f": 1, "O 2p": 1, "the rest": 91}, "other_spins_edge_below_the_valence_band_top_eV": 5.07, "other_spins_edge_above_the_conduction_band_bottom_eV": 0.21, "top_and_bottom_have_opposite_spins": false}, "ground_state": {"method": "r²SCAN", "program": "our DFT code", "energy_above_hull_meV_per_atom": 68, "magnetic_order": "ferromagnetic", "kind_of_order_is_decided_in_this_method": false}, "notes_on_the_results": {"notes": ["What a shell has below the lowest energy that is counted, as in the 2s bands of N, O and F, is left out, so its count can be short. That limit may run through a band here, so the marks and centres of S 3p and O 2p may depend on it.", "The highest energy at which K 3p holds most of the states is −15.54 eV, and the next band begins 1.70 eV above that.", "The rest of the states lies in shells that aren't named, such as most elements' outer s, or in no orbital, as between the atoms. At the conduction-band bottom it is so large that the named shells are a poor description. Most metals' empty p shells aren't projected on, so their neighbours' counts and shares take in part of that weight.", "The remaining notes are on the crystal's structure and ground state.", "The magnetic order is undecided, since the lowest states are too close to rank with confidence.", "The gap depends on the order: in r²SCAN and on the same k-points, another state, with opposed spins and no net moment, has a gap that is 0.10 eV wider."]}, "run_times": {"this_property": ["Our DFT code, r²SCAN single point with density of states (16 atoms, 150 k-points, 864-point k-mesh for the density of states, spin-polarised): 3.0 min on 16 vCPUs (Intel Xeon)."]}}